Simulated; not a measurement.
{"formula": "Hf3Mn2Fe", "space_group": "P4/mmm", "property": "altermagnetism and spin splitting", "method": {"name": "r²SCAN", "program": "dft", "known_error": "Its classing of a given order agreed with a second analysis for all 137 antiferromagnets in our tests, so it is as sure as the calculated order and structure."}, "notes": ["The values leave out spin–orbit coupling.", "The remaining notes are on the crystal's structure and ground state.", "r²SCAN puts the magnetic metals Cr, Fe and Co too low in energy beside many of their compounds, so one that has been made can seem unstable, most of all where that element is among its competing phases.", "r²SCAN can give a metal moments that are too large, or that the real one lacks, and can choose the wrong order."], "caution": "The crystal's structure or ground state is in some doubt; see the notes after the results.", "structure": {"cell": {"a": 3.183, "c": 9.841}, "sites": [["Hf", "1a", 0, 0, 0], ["Hf", "2g", 0, 0, 0.3441], ["Mn", "2h", 0.5, 0.5, 0.1716], ["Fe", "1d", 0.5, 0.5, 0.5]], "relaxed_in": "r²SCAN", "starting_structure": "a guess, made by putting other elements into a known structure and scaling its cell"}, "values": {"is_altermagnet": false, "largest_spin_moment_within_a_sphere_μB": 2.95}, "ground_state": {"method": "r²SCAN", "program": "dft", "energy_above_hull_meV_per_atom": 113, "magnetic_order": "antiferromagnetic", "kind_of_order_is_decided_in_this_method": false}, "notes_on_the_results": {"notes": ["In the calculated order, spins are parallel out to 3.18 Å, and opposed in all of the Fe–Mn pairs at 3.23 Å and in all of the Mn–Mn pairs at 3.38 Å. The real crystal's pattern can be another.", "It isn't an altermagnet, since a translation takes one spin's atoms to the other's, which makes the two spins' bands the same at every k-point. None of the orders that were searched is one.", "The remaining notes are on the crystal's structure and ground state.", "The magnetic order is undecided, since the lowest states are too close to rank with confidence.", "Against the structure on which the magnetic orders were first compared, the lowest one's relaxation strains the crystal by up to 3.6% and shifts atoms by up to 0.07 Å."]}}